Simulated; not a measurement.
{"formula": "Co2NbS3", "space_group": "P2_1/m", "property": "band gap", "method": {"name": "HSE06, without phonons or spin–orbit coupling", "program": "dft", "known_error": "In our tests on 44 magnetic insulators of 3d metals, HSE06 missed the measured gap, mostly an edge of absorption, by 0.7 eV on average, and was usually too wide."}, "notes": ["Whether the gap is direct is judged in the zone of the magnetic cell, which is twice as large as the crystal's primitive cell and folds its bands.", "HSE06 can open a false gap in a magnetic chalcogenide, pnictide or intermetallic compound of V, Cr, Fe, Co or Ni that is really a metal, or make a real gap far too wide: in one of our tests three times the measured one.", "The remaining notes are on the crystal's structure and ground state.", "r²SCAN+rVV10 can give a metal moments that are too large, or that the real one lacks, and can choose the wrong order.", "r²SCAN puts the magnetic metals Cr, Fe and Co too low in energy beside many of their compounds, so this crystal's energy above the hull may be too high."], "caution": "Some of these results are doubtful; see the notes after them.", "values": {"band_gap_eV": 0.28, "gap_type": "direct", "least_direct_gap_eV": 0.28}, "structure": {"cell": {"a": 6.58, "b": 3.509, "c": 9.252, "beta": 99.36}, "sites": [["Co", "2e", 0.0575, 0.25, 0.4253], ["Co", "2e", 0.6239, 0.25, 0.0806], ["Nb", "2e", 0.2107, 0.25, 0.702], ["S", "2e", 0.5539, 0.25, 0.8317], ["S", "2e", 0.7364, 0.25, 0.4945], ["S", "2e", 0.9654, 0.25, 0.1733]], "relaxed_in": "r²SCAN+rVV10", "starting_structure": "a guess, made by putting other elements into a known structure and scaling its cell"}, "ground_state": {"method": "r²SCAN+rVV10", "program": "dft", "energy_above_hull_meV_per_atom": 181, "band_gap_eV": 0.0, "magnetic_order": "antiferromagnetic"}, "notes_on_the_results": {"notes": ["HSE06's state is the lower of two that were found with the d or f orbitals filled differently, by 5 meV per atom.", "The remaining notes are on the crystal's structure and ground state.", "The ground state's bands, in r²SCAN+rVV10, touch or overlap only slightly, and that functional can close a real gap."]}, "run_times": {"this_property": ["HSE06 single point with band energies, 4 runs (24 atoms, 36 k-points, spin-polarised): from 70 s to 2.1 min (both of those: bands at 11 k-points) on 32 vCPUs (AMD EPYC), summing to 6.7 min.", "PBEsol+U single point, 5 runs (24 atoms, 6 k-points, spin-polarised): 10 to 37 s each on 4 vCPUs, summing to 1.7 min.", "PBEsol+U search for the lowest filling of the orbitals (24 atoms, 6 k-points, spin-polarised, light settings): 9.6 min on 4 vCPUs (Intel Xeon).", "PBEsol+U single point, 3 runs (24 atoms, 6 k-points, spin-polarised): 66 s to 2.5 min each on 4 vCPUs (Intel Xeon), summing to 5.0 min.", "PBEsol+U single point (24 atoms, 6 k-points, spin-polarised): 85 s on 16 vCPUs (AMD EPYC).", "Together these used 5.0 vCPU-hours."]}}